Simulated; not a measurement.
{"formula": "Ba2AuIn4Ge3", "space_group": "P-4m2", "property": "orbital make-up of the electronic states", "method": {"name": "r²SCAN, with Löwdin's projections of the states", "program": "our DFT code", "known_error": "In our tests on 61 crystals, our DFT code and VASP agreed within 0.05 eV on a centre and 1 point on a share nine times in ten, but another choice of orbitals often changes a share by 10 to 60% of itself, and typically moves a centre by 0.1 eV, or by 0.3 for an early metal's d and 0.7 for a metal's p."}, "notes": ["Our DFT code projects the states on free atoms' orbitals, made orthogonal by Löwdin's method, and our own script averages over energy, so counts and shares are approximate.", "A shell's centre is the mean energy of the middle 80% of its filled states, over all its element's atoms, and its marks are the means around their 10% and 90% points. Its count includes its share of the bonds, so a formally empty shell has one too.", "Energies are from the Fermi level, and states are counted down to −12 eV, or −17 for Ba 5p, In 5s, In 5p, Ge 4s and Ge 4p. A shell may have gaps between its marks, so its centre is a mean and needn't be a level. Weight in a distant band can pull a mark far out, and the centre too.", "Densities of states are of both spins, and are converged to about 5%, except beside narrow peaks and in dips. Those at the Fermi level are averaged over about 0.1 eV, so beside a steep edge they take in its tail.", "The rest of the states lies in shells that aren't named, such as most elements' outer s, or in no orbital, as between the atoms. Most metals' empty p shells aren't projected on, so their neighbours' counts and shares take in part of that weight.", "The empty d shell of Ba is projected on for the shares, and not for the counts.", "The d shell of Ba is wide enough to take in part of the neighbours' states, so its weight at the Fermi level can be too high.", "These states are calculated without spin–orbit coupling, which would split Au 5d, Ba 5p and In 5p."], "values": {"filled_shells": {"Ba 5p": {"electrons_per_atom": 6.0, "centre_eV": -14.23, "lower_mark_eV": -14.3, "upper_mark_eV": -13.8}, "Au 5d": {"electrons_per_atom": 9.7, "centre_eV": -4.63, "lower_mark_eV": -5.4, "upper_mark_eV": -3.7}, "In 5s": {"electrons_per_atom": 1.3, "centre_eV": -5.64, "lower_mark_eV": -9.7, "upper_mark_eV": -1.4}, "In 5p": {"electrons_per_atom": 2.1, "centre_eV": -3.65, "lower_mark_eV": -9.7, "upper_mark_eV": -0.6}, "Ge 4s": {"electrons_per_atom": 1.5, "centre_eV": -8.48, "lower_mark_eV": -10.3, "upper_mark_eV": -3.5}, "Ge 4p": {"electrons_per_atom": 3.1, "centre_eV": -3.03, "lower_mark_eV": -6.6, "upper_mark_eV": -0.9}}, "states_at_the_fermi_level_per_eV_per_atom": 0.33, "mean_states_per_eV_per_atom_in_ranges_from_the_fermi_level": {"−1.5 to 0 eV": 0.36, "−0.3 to 0 eV": 0.34, "0 to 0.3 eV": 0.32, "0 to 1.5 eV": 0.44}, "shares_at_the_fermi_level_percent": {"In 5p": 29, "Ba 5d": 21, "Ge 4p": 20, "In 5s": 14, "Ge 4s": 7, "Au 5d": 2, "the rest": 8}, "states_at_the_fermi_level_per_eV_per_atom_of_its_element": {"Ba 5d": 0.35, "Au 5d": 0.053, "In 5s": 0.11, "In 5p": 0.24, "Ge 4s": 0.078, "Ge 4p": 0.22}}, "structure": {"cell": {"a": 4.971, "c": 10.908}, "sites": [["Ba", "2g", 0, 0.5, 0.2375], ["Au", "1a", 0, 0, 0], ["In", "1c", 0.5, 0.5, 0.5], ["In", "1d", 0, 0, 0.5], ["In", "2g", 0, 0.5, 0.881], ["Ge", "1b", 0.5, 0.5, 0], ["Ge", "2g", 0, 0.5, 0.629]], "relaxed_in": "r²SCAN", "starting_structure": "a calculated one from the Alexandria database"}, "ground_state": {"method": "r²SCAN", "program": "our DFT code", "energy_above_hull_meV_per_atom": 73, "magnetic_order": "none"}, "notes_on_the_results": {"notes": ["Within 1.5 eV of the Fermi level the density of states, per eV and atom and averaged over about 0.1 eV, is highest (0.62) at +0.80 eV. Within 1.5 eV of the Fermi level it is lowest (0.27) at −0.30 eV."]}, "run_times": {"this_property": ["Our DFT code, r²SCAN single point with density of states, 2 runs (10 atoms, 196 k-points, 1,014-point k-mesh for the density of states): 35 to 48 s each on 16 vCPUs (AMD EPYC).", "Of these, the runs added for the analysis of the shells (methods run: r²SCAN) used 9.3 vCPU-minutes.", "Of these, the runs added for the analysis of the Fermi level (methods run: r²SCAN) used 13 vCPU-minutes.", "A calculation may also rest on runs that weren't added for it."]}}